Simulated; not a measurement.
{"formula": "PbSe", "space_group": "Fm-3m", "property": "an insulator's onset of absorption, refractive index and limiting solar efficiency", "method": {"name": "an absorption spectrum, starting from the crystal as relaxed in r²SCAN+rVV10", "program": "dft", "settings": {"gap": "G0W0", "wavelength": 589, "thickness": 500}, "run_in": "r²SCAN+rVV10", "by_quantity": ["optical gap: r²SCAN+rVV10 with independent particles and G₀W₀'s gap, where absorption reaches 1 per μm", "band gap: G₀W₀ from r²SCAN", "birefringence: r²SCAN+rVV10 with independent particles and G₀W₀'s gap, at long wavelengths; in size", "electronic permittivity: r²SCAN+rVV10 with independent particles and G₀W₀'s gap", "refractive index: r²SCAN+rVV10 with independent particles and G₀W₀'s gap, at long wavelengths"], "in_general": "Direct transitions are summed as independent particles, usually on r²SCAN's bands, and all are moved by one shift, to the chosen method's least direct gap. Excitons, local fields, phonons and spin–orbit coupling are left out. Abbe numbers are typically a quarter too high, and absorption near the edge is often only half the measured. The DFT code gives the shifted dielectric function and the gap's transitions, from few k-points, since it interpolates by k·p theory. Our own scripts work out the absorption, indices, Kane energy and a film's limiting efficiency under NREL's ASTM G173 spectrum.", "caveats": ["A shift to G₀W₀'s gap, with no excitons to draw the absorption back down, tends to make the index and its dispersion too low, most where the gap is wide."]}, "notes": ["With Pb, spin–orbit coupling could lower the edge by anything from almost nothing to about 1.2 eV, depending on which states form it, and any change that the coupling has been found to make in this crystal's gap is a guide to how much. If p, d or f levels of Pb form a band edge, spin–orbit coupling mixes them, which can brighten a weak or forbidden transition, though not one that parity forbids.", "A shift to G₀W₀'s gap, with no excitons to draw the absorption back down, tends to make the index and its dispersion too low, most where the gap is wide. Our tests of the index and the Abbe number were with HSE06's gap."], "values": {"photon_energy_at_which_absorption_reaches_1_per_μm_in_eV": 1.04, "height_of_the_onset_of_absorption_above_the_band_gap_in_eV": 0.17, "Kane_energy_of_the_transition_across_the_least_direct_gap_in_eV": 0.86, "spread_of_the_onset_of_absorption_between_polarisations_in_eV": 0, "absorption_coefficient_at_589_nm_in_per_μm": 17.2, "limiting_solar_efficiency_of_a_film_500_nm_thick_in_%": 25.1, "refractive_index_at_589_nm": 5.23, "refractive_index_at_589_nm_if_that_lies_below_the_direct_gap": null, "long-wave_refractive_index_by_independent_particles": 4.0, "electronic_permittivity_by_independent_particles": 16.02, "birefringence_at_589_nm": 0, "birefringence_at_589_nm_if_that_lies_below_the_direct_gap": null, "long-wave_birefringence_by_independent_particles": 0, "Abbe_number": null, "band_gap_by_G₀W₀_to_which_the_spectrum_is_moved_in_eV": 0.87}, "structure": {"cell": {"a": 6.14}, "sites": [["Pb", "4a", 0, 0, 0], ["Se", "4b", 0.5, 0.5, 0.5]], "relaxed_in": "r²SCAN+rVV10", "starting_structure": "a measured one from the Crystallography Open Database"}, "notes_on_the_results": {"notes": ["Optical spectrum by independent particles, in the DFT code with r²SCAN+rVV10, without excitons, local fields, phonons or spin–orbit coupling. Every transition is moved up by 0.31 eV, which makes the least direct gap the same as in G₀W₀ from r²SCAN, 0.87 eV. That is also its band gap.", "The transition across r²SCAN+rVV10's least direct gap, at L, is weak: its Kane energy 2|p|²/m is 0.86 eV, as a mean over polarisations. The first one at that point whose mean Kane energy is 1 eV or more lies 1.36 eV higher.", "Averaged over polarisations, absorption reaches 1 per μm (10⁴ cm⁻¹) at 1.04 eV, which is 0.17 eV above the band gap of 0.87 eV, and 10 per μm at 1.88 eV. At 589 nm (2.10 eV) it is 17 per μm.", "Up to 8 eV, the mean ε₂ has peaks of 44 at 3.2 eV and 3.8 at 7.7 eV.", "With the ions held, the mean permittivity is 16.02 in the static limit, for a long-wave index of 4.00. At 589 nm the refractive index is 5.23. That photon's energy lies above the direct gap, so the index there is the real part of a complex one, and can change fast with the wavelength. The index rises by 0.7507 from 656 to 486 nm, for an Abbe number of 5.6, which doesn't count, since the crystal absorbs at or near those wavelengths.", "Sunlight (AM1.5G) offers 52.1 mA/cm² above the band gap of 0.87 eV, of which a film 500 nm thick on a mirror, with no reflection at its front, absorbs 46.8. With only the radiative loss of a perfect absorber with that gap, the film's efficiency would be 25.1%."]}, "run_times": {"this_calculation": ["G₀W₀@r²SCAN quasiparticle energies with their ground state, 6 runs (2 atoms): from 2 s (2×2×2 k-mesh, 146 bands, 100 eV screening cutoff) to 3.2 min (2×2×2 k-mesh, 1,951 bands, 600 eV screening cutoff) on 4 vCPUs (Intel Xeon), summing to 6.0 min.", "r²SCAN+rVV10 single point with band energies (2 atoms, 7×7×7 k-mesh, bands at 24 k-points): 2 s on 4 vCPUs (Intel Xeon).", "r²SCAN+rVV10 single point with independent-particle optics, 2 runs (2 atoms, 8×8×8 k-mesh): 3 s (1 k-point for the optics, 5 empty bands) and 8 s (12 empty bands) on 4 vCPUs (Intel Xeon).", "Together these used 25 vCPU-minutes."]}}